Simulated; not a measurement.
{"formula": "BaZr2Se4", "space_group": "Cmcm", "property": "relaxed structure and formation energy", "method": {"name": "r²SCAN+rVV10", "program": "dft"}, "notes": ["A learned potential took the relaxation's first steps, and DFT finished it. No distortion of lower symmetry was looked for, except any that an order of spins or orbitals brings, so the crystal may be unstable against one.", "The hull is built from a list of measured and predicted phases of these elements, in the same method. Most of those were relaxed by a learned potential and then loosely by DFT, which in a few left the potential's cell as it was.", "In our tests the cohesive energies of 22 transition metals missed by 0.4 eV per atom on average, and a compound carries its elements' errors in proportion.", "The states at the Fermi level are averaged over about 0.1 eV.", "A label such as Se1 counts that element's sites, in the structure's order.", "The formation energy is relative to bcc Ba, ω-Zr (lower in r²SCAN+rVV10 than its usual form) and trigonal Se.", "Our list of phases has no other structure of this formula, so none was compared."], "structure": {"cell": {"a": 4.1, "b": 12.87, "c": 13.507}, "sites": [["Ba", "4c", 0, 0.117, 0.25], ["Zr", "8f", 0, 0.379, 0.0588], ["Se", "4a", 0, 0, 0], ["Se", "4c", 0, 0.4258, 0.25], ["Se", "8f", 0, 0.2626, 0.6076]], "relaxed_in": "r²SCAN+rVV10", "before_relaxation": {"source": "a calculated one from the Alexandria database", "space_group": "Cmcm", "cell": {"a": 4.138, "b": 12.992, "c": 13.663}, "sites": [["Ba", "4c", 0, 0.118, 0.25], ["Zr", "8f", 0, 0.3799, 0.0597], ["Se", "4a", 0, 0, 0], ["Se", "4c", 0, 0.426, 0.25], ["Se", "8f", 0, 0.262, 0.606]]}}, "values": {"formation_energy_eV_per_atom": -1.77, "energy_above_hull_meV_per_atom": 87, "cohesive_energy_eV_per_atom": 5.34, "band_gap_eV": 0.0, "states_at_fermi_level_per_eV_per_atom": 0.39, "unenhanced_sommerfeld_coefficient_mJ_per_K2_per_mol_of_atoms": 0.92, "density_g_per_cm3": 5.92, "volume_Å3_per_atom": 25.45, "magnetic_order": "none", "dimensions_of_bonding": 3, "is_polar": false, "nearest_neighbours_Å": {"Zr–Se": 2.65, "Ba–Se": 3.2}, "neighbours": {"Ba": "8 Se (2 at 3.20, 4 at 3.21 and 2 at 3.70 Å) [1 more Se at 3.98 Å]", "Zr": "6 Se at 2.65 to 2.82 Å and 1 Zr at 3.50 Å [ZrSe₆ octahedron, angles 81 to 99°]", "Se1": "4 Zr at 2.69 Å and 2 Ba at 3.70 Å", "Se2": "2 Zr at 2.65 Å (154° apart) and 2 Ba at 3.20 Å", "Se3": "3 Zr (1 at 2.70 and 2 at 2.82 Å) and 2 Ba at 3.21 Å"}, "lowest_mixture_of_other_formulas": [{"formula": "BaZrSe3", "space_group": "Pnma", "share_of_atoms": 0.714, "formation_energy_eV_per_atom": -1.963, "structure_is_from": "the Materials Project"}, {"formula": "ZrSe", "space_group": "P-6m2", "share_of_atoms": 0.286, "formation_energy_eV_per_atom": -1.592, "structure_is_from": "the Materials Project"}], "energy_above_that_mixture_meV_per_atom": 87}, "notes_on_the_results": {"notes": ["Through its 8 Se, Ba shares faces with 2 Ba, edges with 10 Zr, and corners with 2 Ba and 4 Zr. Through its 6 Se, Zr shares edges with 5 Ba and 5 Zr, and corners with 2 Ba and 3 Zr (Zr–Se–Zr 154 to 180°).", "No lower state came from starting with parallel or opposed spins."], "on_the_method": {"known_error": "On compounds with a large volume per atom in our tests, it missed measured formation enthalpies by 0.06 eV per atom and volumes by 1.7% on average. Its competing phases and elements may have used any of our builds. Put on one zero, their energies agreed within 0.13 meV per atom in nine of ten, but about one magnetic run in fifty ended in another state."}}, "run_times": {"relaxation_and_ground_state": ["The learned potential PET-MAD, first guess at the structure, which DFT may not use (14 atoms): 15 s on 4 vCPUs (AMD EPYC).", "r²SCAN+rVV10 single point, 2 runs (14 atoms): 17 s (96 k-points, light settings) and 28 s (24 k-points, spin-polarised) on 4 vCPUs (Intel Xeon).", "r²SCAN+rVV10 single point, 9 runs: from 5 s (14 atoms, 240 k-points) to 65 s (28 atoms, 48 k-points, spin-polarised, light settings) on 16 vCPUs, summing to 2.8 min.", "r²SCAN+rVV10 relaxation (14 atoms, 108 k-points, 6 steps): 16 s on 16 vCPUs (Intel Xeon).", "r²SCAN+rVV10 single point with band energies (14 atoms, 180 k-points, bands at 124 k-points): 11 s on 16 vCPUs (AMD EPYC).", "Together these used 55 vCPU-minutes."]}}